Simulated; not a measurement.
{"formula": "HfV2O7", "space_group": "Pa-3", "property": "lattice thermal conductivity", "of": {"temperature_K": 300}, "method": {"name": "the phonons' Boltzmann equation by relaxation times, with three-phonon and isotope scattering, and wave-like tunnelling between branches, on forces from r²SCAN", "program": "The DFT code and phono3py 4.13, with our own scripts for the force constants", "known_error": "In our tests near 300 K, some in PBEsol, crystals that were too anharmonic for this method or had imaginary modes came out at 0.3 to 4 times the measured value."}, "notes": ["The crystal is taken as perfectly ordered, and any mixing of its elements on one kind of site, as in a solid solution, would usually lower the conductivity, and greatly if their masses differ widely.", "The values leave out spin–orbit coupling.", "The remaining notes are on the crystal's structure and ground state.", "In our tests on thirteen oxides of pentavalent V, the gap in r²SCAN was from 13% narrower than the measured one to 30% wider, and more often wider."], "caution": "Some of these results are doubtful; see the notes after them.", "values": {"conductivity_W_per_m_K": null}, "structure": {"cell": {"a": 8.874}, "sites": [["Hf", "4a", 0, 0, 0], ["V", "8c", 0.3854, 0.3854, 0.3854], ["O", "4b", 0.5, 0.5, 0.5], ["O", "24d", 0.0634, 0.7039, 0.4078]], "relaxed_in": "r²SCAN", "starting_structure": "a calculated one from the Materials Project"}, "ground_state": {"method": "r²SCAN", "program": "dft", "energy_above_hull_meV_per_atom": 0, "magnetic_order": "none"}, "notes_on_the_results": {"notes": ["The conductivity isn't settled, since the fitted force constants give imaginary phonons, among them one of 20i cm⁻¹ at R (in the Brillouin zone of Pa-3), with 79% of its kinetic energy on O and 21% on V, so the crystal may be unstable at 0 K in this method, though the error from the fit or the k-points can be as large in a soft mode.", "With the imaginary modes simply left out, phono3py gives 0.99 W/(m K) at 300 K, as a mean over directions. That is by relaxation times and tunnelling, and without four-phonon scattering. It may be far off, and counts as no value. In our test in DFT, five real crystals with modes of up to 110i cm⁻¹ came out at 0.3 to 1.9 times their measured conductivities.", "In its harmonic spectrum, by frozen waves, a mode at Γ or on the zone's boundary is too soft, beside the calculation's noise, to be sure of its frequency or that it's real."]}, "run_times": {"this_property": ["Drawing of randomly displaced supercells: 2 s on 4 vCPUs (AMD EPYC).", "r²SCAN single point, 40 runs: from 10 s (120 atoms, 1 k-point) to 76 s (200 atoms, 4 k-points) on 16 vCPUs, summing to 17 min.", "r²SCAN DFPT permittivity and Born charges with their ground state (40 atoms, 3×3×3 k-mesh, 3×3×3 k-mesh for the density and further k-points of its own for the field's response): 38 s on 16 vCPUs (AMD EPYC).", "phono3py, harmonic phonons, after a fit of force constants to given forces (40 atoms, 125 q-points): 75 s on 16 vCPUs (AMD EPYC).", "phono3py, phonon Boltzmann transport by relaxation times with three-phonon scattering, after a fit of force constants to given forces (40 atoms, 125 q-points): 2.0 min on 16 vCPUs (AMD EPYC).", "Together these used 5.7 vCPU-hours."]}}